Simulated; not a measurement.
{"formula": "ErPtF7", "space_group": "P2_1/c", "property": "Bader charges", "method": {"name": "r²SCAN, with Bader's analysis of the density", "program": "our DFT code", "known_error": "In our tests on ten compounds of lanthanides with 4f in the core, our DFT code's charge on the lanthanide was 0.03 to 0.08 e higher than VASP's, and no other element's differed by more."}, "notes": ["Sites are numbered by element in the order of the structure's list, and are given only where an element's atoms differ by 0.05 e or more.", "A Bader charge is not an oxidation state: in a salt it's usually smaller, and in an alloy it also counts how the atoms share the space.", "Our own script averages the atoms' charges, and gives any maximum of the density on a bond between two like atoms of a non-metal or metalloid to those atoms.", "The values leave out spin–orbit coupling.", "The remaining notes are on the crystal's structure and ground state.", "Er is calculated as trivalent, with its 4f electrons held in the core, so their moment and levels are left out. Its PAW file is pslibrary's, regenerated with an added f projector that was set by agreement with VASP.", "The gap in r²SCAN is usually too narrow, but the 4f levels that are left out, above all Pr's and Tb's, can really lie inside a wide gap, and make the real one narrower still.", "With spin–orbit coupling a gap in r²SCAN is usually too narrow, so it needn't be nearer the real one than the gap without.", "The ground state's values with spin–orbit coupling are our DFT code's without it, plus the changes that VASP finds in r²SCAN, since our DFT code can't add it with our PAW files that hold 4f electrons in the core."], "caution": "The crystal's structure or ground state is in some doubt; see the notes after the results.", "values": {"mean_charges_e": {"Er": 2.42, "Pt": 2.11, "F": -0.65}, "charges_of_unlike_sites_e": {"F1": -0.62, "F2": -0.78, "F3": -0.63, "F4": -0.63, "F5": -0.62, "F6": -0.62, "F7": -0.63}, "mean_basin_volumes_Å3": {"Er": 11.9, "Pt": 12.1, "F": 13.6}}, "structure": {"cell": {"a": 8.696, "b": 5.405, "c": 11.763, "beta": 117.58}, "sites": [["Er", "4e", 0.186, 0.2389, 0.2641], ["Pt", "4e", 0.2714, 0.7417, 0.0424], ["F", "4e", 0.0208, 0.7464, 0.9488], ["F", "4e", 0.0333, 0.5923, 0.7318], ["F", "4e", 0.2547, 0.5528, 0.1764], ["F", "4e", 0.2742, 0.0642, 0.4567], ["F", "4e", 0.2765, 0.0387, 0.1361], ["F", "4e", 0.2944, 0.563, 0.4131], ["F", "4e", 0.4779, 0.2246, 0.3598]], "relaxed_in": "r²SCAN", "starting_structure": "a calculated one from the Materials Project"}, "ground_state": {"method": "r²SCAN", "program": "our DFT code", "energy_above_hull_meV_per_atom": 0, "magnetic_order_without_4f_moments": "none"}, "notes_on_the_results": {"notes": ["The basins leave out 3% of the cell, where the density is under 0.001 electrons per bohr³.", "The remaining notes are on the crystal's structure and ground state.", "The ground state's band edges weren't searched for again with spin–orbit coupling, so its gap with that may be too wide."]}, "run_times": {"this_property": ["Our DFT code, r²SCAN single point with Bader charges (36 atoms, 96 k-points): 34 s on 16 vCPUs (AMD EPYC)."]}}